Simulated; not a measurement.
{"material": "amorphous Si₇₉Sr₁₆Mg₅ oxynitride with 54% N", "nominal_atomic_percent": {"Mg": 2.08, "N": 31.59, "O": 26.91, "Si": 32.79, "Sr": 6.64}, "how_its_cells_were_made": "The learned potential PET-MAD-S 1.6 cooled 6 melts of about 101 atoms (starting temperature 3800 to 4300 K) at 84 to 94 K/ps, with its pressure corrected to DFT's, to 45% of their starting temperature, and then to 300 K in a few ps. VASP, in r²SCAN+rVV10 without spin, then relaxed each glass's atoms and volume at 0 K. Springs kept the hot anions from pairing. So fast a quench leaves more disorder than a real glass has, and the composition may really crystallise or unmix.", "cell": "Number 3 of 6. One cell's values scatter about the glass's.", "atoms_in_the_cell": {"Mg": 2, "N": 32, "O": 28, "Si": 34, "Sr": 6}, "structure": {"method": "A learned potential's quench, last relaxed in r²SCAN+rVV10 by our DFT code.", "cubic_cell_side_angstrom": 10.909, "positions_angstrom": {"Mg": [[0.15, 10.89, 7.36], [8.79, 1.99, 8.18]], "N": [[2.3, 4.9, 7.69], [10.1, 4.48, 10.41], [2.76, 8.49, 4.59], [0.88, 7.28, 6.16], [5.18, 9.71, 4.8], [3.12, 2.84, 4.85], [0.52, 7.99, 1.89], [9.09, 6.63, 6.1], [8.64, 0.01, 7.92], [2.81, 5.68, 4.93], [5.55, 2.6, 0.06], [4.0, 2.63, 8.68], [10.6, 1.97, 7.18], [4.96, 5.64, 8.56], [2.56, 8.57, 10.86], [9.18, 3.06, 1.79], [3.52, 7.1, 2.21], [9.89, 9.49, 5.82], [7.49, 9.27, 9.91], [7.49, 5.48, 4.18], [1.07, 10.58, 0.99], [10.48, 9.27, 10.36], [5.13, 1.16, 6.43], [9.7, 7.56, 3.84], [6.77, 2.71, 8.22], [7.24, 4.7, 10.0], [2.91, 0.44, 4.61], [0.32, 4.61, 6.0], [3.48, 10.03, 2.3], [2.23, 1.84, 2.33], [3.27, 7.82, 7.32], [6.83, 9.69, 6.73]], "O": [[2.64, 3.17, 0.01], [9.07, 3.67, 5.71], [5.15, 8.38, 8.99], [5.04, 6.92, 4.28], [5.21, 4.32, 4.21], [5.83, 7.25, 6.69], [0.78, 4.1, 1.65], [8.06, 2.03, 10.32], [4.57, 4.14, 6.53], [8.3, 0.56, 1.69], [8.98, 6.96, 9.71], [5.72, 5.56, 2.09], [4.37, 5.37, 0.03], [0.46, 2.17, 4.51], [5.16, 9.0, 0.66], [7.3, 8.14, 4.64], [3.54, 0.82, 0.14], [9.67, 5.7, 1.93], [7.8, 0.41, 5.13], [3.31, 4.39, 2.21], [5.81, 0.26, 8.82], [6.4, 6.94, 10.7], [1.71, 9.89, 6.79], [1.05, 0.37, 9.15], [8.81, 8.09, 1.23], [5.55, 1.26, 4.07], [9.12, 4.85, 8.02], [10.26, 1.32, 10.8]], "Si": [[8.99, 8.41, 10.5], [6.07, 8.48, 5.63], [2.16, 8.45, 6.27], [10.29, 7.84, 5.55], [5.77, 5.59, 10.1], [8.95, 1.76, 0.8], [3.57, 9.88, 4.05], [8.31, 6.85, 4.55], [2.19, 3.39, 1.57], [3.38, 7.04, 3.98], [5.96, 5.68, 3.67], [3.82, 4.33, 5.07], [4.19, 1.53, 5.06], [10.0, 7.25, 2.17], [1.64, 5.67, 6.32], [4.0, 2.35, 10.42], [1.0, 8.82, 0.57], [8.91, 5.31, 9.65], [5.43, 1.73, 8.0], [10.12, 4.32, 1.18], [9.68, 5.1, 6.47], [2.55, 0.36, 1.44], [0.18, 10.9, 10.45], [7.18, 10.24, 8.46], [6.06, 8.43, 10.33], [4.65, 7.23, 7.88], [4.17, 5.63, 1.59], [3.82, 4.35, 7.99], [2.0, 1.81, 4.05], [10.7, 2.94, 5.87], [8.5, 10.27, 6.33], [6.15, 0.14, 5.4], [3.59, 8.57, 1.25], [6.83, 3.02, 9.94]], "Sr": [[5.9, 0.39, 1.43], [0.89, 3.19, 9.04], [6.82, 4.91, 6.88], [7.74, 2.94, 3.71], [3.14, 9.97, 8.82], [9.94, 10.09, 3.0]]}}, "density": {"method": "The volume that VASP's r²SCAN+rVV10 gave after the learned potential's quench.", "known_error": "It was 4% from the measured density (root mean square) in 45 oxide glasses and dense films.", "g_per_cm3": 3.1}, "thermal_conductivity": {"method": "Calculated by the harmonic theory of Allen and Feldman, in r²SCAN+rVV10 without spin, by our plane-wave PAW DFT code. That relaxed the cell's atoms again at its volume, to 0.003 eV/Å, and found its force constants by perturbation theory, at 500 eV and Γ. They were interpolated to 4×4×4 wavevectors, with the long-ranged forces of the Born charges. A mode's diffusivity sums its couplings to the others by the heat flux, and we gave that sum's delta function a Gaussian's standard deviation of 1.5 meV, which is four spacings of the lower half of the modes. The modes have Bose–Einstein statistics, and the structure is frozen at every temperature. Anharmonicity, the long free paths of sound waves, any electrons' heat and a film's interfaces are left out.", "known_error": "It usually reads low, and it failed its check on films. For about 55 bulk oxide glasses at room temperature, it gave a median 0.8 of the measured value, and 0.65 to 1.1 for eight in ten. About a quarter of those were measured as diffusivities, which we multiplied by our own heat capacities. For 19 oxide and nitride films the median was 0.8 too, but that range was 0.5 to 1.6, and it predicted the changes between one laboratory's films no better than assuming none. In–Zn and In–Ga–Zn oxides read 0.45 to 0.75, and no oxide of Hf or Zr could be checked. Other temperatures are nearly unchecked, and the cold values can be much lower still, as Si₃N₄'s was at 100 K.", "at_300_k_w_per_m_k": 0.984, "along_x_y_and_z_at_300_k_w_per_m_k": [1.02, 1.08, 0.86], "by_temperature_w_per_m_k": {"100 K": 0.399, "150 K": 0.611, "200 K": 0.772, "250 K": 0.893, "300 K": 0.984, "400 K": 1.11, "500 K": 1.18, "600 K": 1.23}}, "dielectric_response": {"method": "Perturbation theory in r²SCAN+rVV10 by our DFT code, on a shifted 2×2×2 mesh, with the ions' part from the harmonic modes at Γ. One soft mode can dominate that part in a cell.", "known_error": "These weren't themselves checked against measurements. In 356 oxide cells both constants were a median 2% above those of a method in VASP, whose static constant erred by about 25% against measured oxides. That one was 1.6 to 1.8 times too high for five of nine films with much La or Zr, and only 0.4 to 0.6 of the four highest measured constants, those of Nb₂O₅, SrTa₂O₆, LaLuO₃ and a bismuth borate.", "electronic_dielectric_constant": 3.25, "static_dielectric_constant": 7.9, "mean_born_charges_e": {"Mg": 2.06, "N": -2.25, "O": -1.94, "Si": 3.16, "Sr": 2.46}}, "run_times": ["r²SCAN+rVV10 relaxation, perturbation theory with a field and Allen–Feldman sums in our DFT code (102 atoms): 402 s on 16 vCPUs (AMD EPYC)."]}